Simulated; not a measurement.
{"compound": "Ni(C14H28N3OS)2", "formula": "C28H56N6NiO2S2", "g_per_mol": 631.6, "ligands_with_charges_guessed_from_their_bond_lengths": {"C14H28N3OS": "CC(C)N(C(=O)N=C([S-])N(C(C)C)C(C)C)C(C)C, bound by 1 O and 1 S"}, "crystal": "The start is a measured structure (at 100 K, Ramasamy et al., 2010, doi:10.1039/b923179j; COD 7024947). Some of its sites were disordered, and only one of each was kept. As it's used here, it's in P2_1/c and is made of molecules, with 4 C28H56N6NiO2S2 in a primitive cell.", "method": "Plane-wave PAW DFT in VASP 6.6.1, at 520 eV, without spin–orbit coupling. rev-vdW-DF2 relaxed the crystal, with its cell and in its starting symmetry unless a mode at Γ proved clearly unstable, and the free molecule. r²SCAN-D4, r²SCAN+rVV10 and, in all but the dearest crystals, PBE0-D4 are single points on those structures. The compound is taken to stay this crystal and to evaporate whole: melting, other crystal forms, the loss of a ligand and decomposition weren't calculated, so a value doesn't show that it can be sublimed. Each molecule is in a cube that keeps it over 9 Å from its images, with a dipole correction. The crystal's k-mesh is 2×2×1 for its energies, in a primitive cell of 11.7×13.9×21.7 Å, and repeats over at least 10.5 Å for its relaxation. PBE0's exact exchange is cut off at 7 Å in both phases. No larger or smaller molecule was tried in the vapour. Its vibrations weren't calculated, so it has no vapour pressure, and the crystal's stability is untested.", "known_errors": ["In a check against measurements, rev-vdW-DF2 met our marks for enthalpies and temperatures, but missed our mark for changes between like compounds. They're mostly halides, carbonyls, cyclopentadienyls and β-diketonates, with no amide or alkoxide. Some vibrations, single points and gases' shapes were redone after its first scores.", "On 69 measured crystals the enthalpy's mean error was 13% in rev-vdW-DF2, 13% in r²SCAN-D4, 19% in r²SCAN+rVV10 and 11% in PBE0-D4, with biases of +8%, +3%, +17% and +3%. Part of that is the measurements', as two of one compound differ by 13% on average, in the 39 that have several. In rev-vdW-DF2 the change between 92 like pairs was off by 14 kJ/mol (81% of its mean size), with the right sign in 40 of the 53 changes of 10 kJ/mol or more.", "On 29, the kelvins at which a measured pressure is reached were off by 8%, 12%, 8% and 12%, in that order of methods, and the pressures by a mean 1.0, 1.6, 1.0 and 1.7 powers of ten. For the 16 metal-organics, hypothetical packings included, log10 of the calculated pressure over the measured one averaged +1.2, +1.9, +0.1 and +2.4, and 9 M(acac)3's entropies of sublimation were 12 to 20% too high, which r²SCAN+rVV10's high enthalpies offset.", "Hypothetical packings were off by 24% in 25 enthalpies and 15% in 6 temperatures, in rev-vdW-DF2. The worst temperature, ZrBr4's, was off by -44%.", "A second DFT program, our DFT code, repeated 44 early crystals' static energies on the same structures. It differed by a mean 1.5% in r²SCAN+rVV10, but was always lower in rev-vdW-DF2: by 4 to 7% for compounds with carbon, and by up to 18% for halides.", "In small crystals, 680 eV (six tested) or finer grids (five) moved the static energies by 0.6% at most. Another 3 Å on the least vacuum and the mesh's least repeat (eleven) moved them by up to 0.3%, or 2% in SbI3. A larger cell for the vibrations moved six crystals' entropies by up to 1.6%, and their lowest optical modes by up to 7%, but in 39 whose first cell had forces of over 0.04 eV/Å it moved the entropy by up to 6%, and in 17 of those a low mode by 10 to 58%. ", "For a random 30 early molecules of over 35 atoms, a longer search of the gas's shapes, from another seed, gained at most 0.6 kJ/mol (0.3% of the static energy). "], "spin": {"net_unpaired_electrons": "0", "about": "The lowest that was found in r²SCAN, for the molecule in its starting shape. It's held in both phases, with the crystal's molecules parallel.", "others_in_kJ_per_mol_above_it": {"2": 78}}, "sublimation": [{"change": "Ni(C14H28N3OS)2, crystal → Ni(C14H28N3OS)2, gas", "static_energy_kJ_per_mol": {"rev-vdW-DF2": 196.8, "r²SCAN-D4": 172.5, "r²SCAN+rVV10": 199.1, "PBE0-D4": 166.6, "range": "32.5 kJ/mol, 18% of their mean size"}, "enthalpy_at_298_K_kJ_per_mol_guessed_as_2RT_less": {"rev-vdW-DF2": 191.8, "r²SCAN-D4": 167.6, "r²SCAN+rVV10": 194.2, "PBE0-D4": 161.6, "range": "32.6 kJ/mol, 18% of their mean size"}}], "parts_of_the_first_static_energy_kJ_per_mol": {"parting_the_rigid_molecules_in_rev-vdW-DF2": 207.2, "their_relaxing_in_the_gas_in_rev-vdW-DF2": -10.4, "the_D4_term_of_r²SCAN-D4": 119.7, "the_D4_term_of_PBE0-D4": 190.5}, "in_rev-vdW-DF2": {"mean_bonds_Å": {"measured": {"Ni–O": 1.876, "Ni–S": 2.13}, "relaxed_crystal": {"Ni–O": 1.887, "Ni–S": 2.113}, "gas": {"Ni–O": 1.887, "Ni–S": 2.123}}, "crystal": {"density_g_per_cm3": 1.188, "short_contacts_between_molecules_Å": {"C···H": 2.56, "S···H": 2.73, "H···H": 2.1, "Ni···C": 3.75}, "space_group": "P2_1/c", "hall_symbol": "-P 2ybc", "cell_Å_and_degrees": [21.74, 13.925, 11.669, 90.0, 91.841, 90.0], "fractional_sites": "Ni 0.2307 0.5256 0.9303; S 0.1795 0.4182 0.8418; S 0.1536 0.5350 0.0354; O 0.3057 0.4986 0.8604; O 0.2664 0.6410 0.9864; N 0.2900 0.3483 0.7693; N 0.1814 0.7268 0.0590; N 0.3858 0.3981 0.8360; N 0.2647 0.8032 0.9823; N 0.2019 0.2845 0.6859; N 0.0936 0.6721 0.1435; C 0.3239 0.4163 0.8230; C 0.2365 0.7187 0.0090; C 0.2290 0.3480 0.7607; C 0.1447 0.6538 0.0816; C 0.4051 0.4773 0.0269; C 0.4380 0.5582 0.8417; C 0.4376 0.2414 0.8758; C 0.4643 0.3399 0.7013; C 0.2055 0.9365 0.8940; C 0.2798 0.9682 0.0628; C 0.3777 0.7712 0.9828; C 0.3119 0.7553 0.7967; C 0.2812 0.2562 0.5364; C 0.2694 0.1390 0.7036; C 0.1197 0.3075 0.5373; C 0.1055 0.1888 0.7010; C 0.0270 0.5865 0.2822; C 0.9902 0.6152 0.0762; C 0.0645 0.8381 0.0743; C 0.1191 0.8141 0.2696; C 0.4264 0.4632 0.9038; C 0.4140 0.3126 0.7844; C 0.2354 0.8968 0.0048; C 0.3207 0.8050 0.9134; C 0.2380 0.2121 0.6230; C 0.1346 0.2833 0.6631; C 0.0456 0.5976 0.1577; C 0.0760 0.7711 0.1771; H 0.3977 0.4072 0.0683; H 0.3623 0.5190 0.0292; H 0.4409 0.5158 0.0774; H 0.4571 0.5451 0.7568; H 0.4713 0.6022 0.8920; H 0.3951 0.5990 0.8304; H 0.4759 0.2714 0.9289; H 0.4550 0.1762 0.8341; H 0.4005 0.2204 0.9327; H 0.4463 0.3894 0.6345; H 0.4808 0.2745 0.6588; H 0.5044 0.3737 0.7453; H 0.2400 0.9517 0.8291; H 0.1812 0.0043 0.9110; H 0.1722 0.8848 0.8564; H 0.3010 0.9378 0.1417; H 0.2539 0.0326 0.0869; H 0.3165 0.9922 0.0062; H 0.3842 0.8148 0.0611; H 0.4189 0.7794 0.9311; H 0.3733 0.6955 0.0075; H 0.3068 0.6772 0.8055; H 0.3522 0.7702 0.7444; H 0.2709 0.7837 0.7502; H 0.3168 0.3008 0.5789; H 0.2554 0.3006 0.4731; H 0.3034 0.1979 0.4894; H 0.3084 0.1704 0.7526; H 0.2856 0.0779 0.6526; H 0.2362 0.1111 0.7646; H 0.1406 0.3769 0.5149; H 0.0695 0.3139 0.5232; H 0.1363 0.2518 0.4787; H 0.1224 0.1268 0.6527; H 0.0551 0.1922 0.6861; H 0.1149 0.1761 0.7930; H 0.0048 0.6514 0.3156; H 0.0669 0.5690 0.3387; H 0.9933 0.5276 0.2871; H 0.9572 0.5555 0.0808; H 0.9654 0.6813 0.0982; H 0.0051 0.6210 0.9870; H 0.0389 0.9019 0.1022; H 0.0366 0.8018 0.0069; H 0.1075 0.8617 0.0370; H 0.1657 0.8250 0.2383; H 0.1222 0.7673 0.3457; H 0.1015 0.8844 0.2969; H 0.4705 0.4244 0.9104; H 0.3763 0.2782 0.7351; H 0.1993 0.8809 0.0656; H 0.3276 0.8817 0.8947; H 0.2031 0.1716 0.5723; H 0.1157 0.3414 0.7153; H 0.0668 0.5292 0.1331; H 0.0310 0.7613 0.2163"}, "gas": {"Ni(C14H28N3OS)2": {"search": "The learned potential OrbMol-v2 relaxed 48 shaken starts, with any groups turned, and no other isomer tried. DFT relaxed the shape that it has in the crystal's start, and the potential's lowest. The first ended lower, by 1.2 kJ/mol.", "ligand_atoms_at_bonding_distance": "Ni has 2 O and 2 S", "dipole_D": 0.37, "structure_Å": "Ni -0.190 -0.053 -0.178; S -1.123 1.205 -1.611; S -1.949 -1.234 -0.317; O 1.522 0.727 -0.326; O 0.474 -0.926 1.357; N 1.377 2.194 -2.175; N -1.376 -2.125 2.223; N 3.370 1.228 -1.532; N 0.366 -1.424 3.559; N -0.415 3.386 -2.970; N -3.137 -3.120 1.141; C 2.018 1.361 -1.333; C -0.203 -1.470 2.310; C 0.061 2.317 -2.257; C -2.116 -2.206 1.125; C 3.701 -1.146 -0.774; C 4.370 0.823 0.716; C 4.505 1.033 -3.729; C 5.208 2.828 -2.066; C -0.811 -1.057 5.713; C 0.658 -3.109 5.374; C 2.831 -1.371 3.175; C 1.512 0.807 3.460; C 1.403 5.125 -2.772; C 1.227 3.632 -4.852; C -2.244 5.014 -2.540; C -2.334 3.456 -4.557; C -3.894 -4.657 -0.659; C -5.505 -2.974 0.381; C -3.888 -3.250 3.534; C -2.220 -4.963 2.599; C 4.186 0.307 -0.715; C 4.059 1.970 -2.603; C -0.269 -2.084 4.714; C 1.618 -0.682 3.809; C 0.487 4.314 -3.695; C -1.861 3.647 -3.113; C -4.055 -3.283 -0.003; C -3.384 -4.010 2.301; H 3.581 -1.469 -1.820; H 2.741 -1.277 -0.259; H 4.450 -1.799 -0.299; H 4.808 1.832 0.712; H 5.047 0.155 1.273; H 3.407 0.860 1.238; H 5.259 0.307 -3.386; H 4.952 1.614 -4.551; H 3.644 0.474 -4.127; H 4.851 3.513 -1.282; H 5.628 3.433 -2.885; H 6.028 2.222 -1.649; H -0.005 -0.458 6.167; H -1.345 -1.569 6.529; H -1.513 -0.371 5.215; H 1.004 -3.852 4.639; H 0.113 -3.640 6.169; H 1.543 -2.642 5.836; H 2.910 -2.412 3.524; H 3.755 -0.842 3.458; H 2.748 -1.372 2.082; H 1.422 0.966 2.378; H 2.411 1.331 3.822; H 0.635 1.255 3.953; H 2.168 4.492 -2.306; H 0.818 5.603 -1.972; H 1.900 5.917 -3.354; H 1.904 2.850 -4.489; H 1.814 4.381 -5.407; H 0.513 3.171 -5.550; H -1.918 5.098 -1.492; H -3.338 5.132 -2.571; H -1.806 5.849 -3.109; H -1.891 4.199 -5.240; H -3.428 3.571 -4.608; H -2.076 2.450 -4.919; H -4.196 -5.477 0.013; H -2.849 -4.820 -0.960; H -4.526 -4.717 -1.558; H -6.139 -3.014 -0.518; H -5.911 -3.698 1.104; H -5.584 -1.965 0.813; H -4.133 -3.966 4.335; H -4.799 -2.682 3.292; H -3.135 -2.546 3.905; H -1.348 -4.428 2.993; H -1.915 -5.495 1.685; H -2.544 -5.712 3.340; H 5.177 0.325 -1.197; H 3.296 2.646 -3.006; H -1.122 -2.625 4.289; H 1.751 -0.737 4.902; H -0.201 5.040 -4.157; H -2.362 2.887 -2.497; H -3.748 -2.530 -0.743; H -4.218 -4.648 1.968"}}}, "run_times": ["r²SCAN single point on a molecule, to choose its spin, in VASP, 2 runs (95 atoms): 101 to 379 s each on 32 vCPUs (AMD EPYC, Intel Xeon).", "rev-vdW-DF2 relaxation of a crystal and its cell in VASP (380 atoms): 9,602 s on 32 vCPUs (AMD EPYC).", "single points on a crystal, up to r²SCAN+rVV10, in VASP (380 atoms): 3,385 s on 32 vCPUs (AMD EPYC).", "single points in VASP, with no result as it passed its time limit: 54,004 s on 32 vCPUs (AMD EPYC).", "single points on a crystal, up to PBE0, in VASP (380 atoms): 46,157 s on 60 vCPUs (AMD EPYC).", "rev-vdW-DF2 single point on a molecule in its crystal's shape, in VASP (95 atoms): 401 s on 32 vCPUs (AMD EPYC).", "a search of a molecule's shapes, with the learned potential OrbMol-v2 (95 atoms): 671 s on 8 vCPUs (AMD EPYC).", "rev-vdW-DF2 relaxation of a molecule in VASP, 2 runs (95 atoms): 2,076 to 3,944 s each on 32 vCPUs (AMD EPYC).", "single points on a molecule, up to r²SCAN+rVV10, in VASP (95 atoms): 1,062 s on 32 vCPUs (AMD EPYC).", "single points on a molecule, up to PBE0, in VASP (95 atoms): 1,427 s on 32 vCPUs (Intel Xeon)."]}